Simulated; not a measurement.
{"series": "Single H atoms in oxygen vacancies in amorphous In–Ga–Zn oxides with Ga:Zn = 1:3", "what_changes": "In's share of the cations, and the rate of cooling where the members' names differ in it", "about": "These values are gathered from the members' own records, and the series may have further members that aren't given here. A pair of members is compared in the methods that have both. The methods disagree on it if two put it in opposite orders, each by more than any stated margin, and it's otherwise too close to tell if one is within that margin. Signs are counted likewise. A percentage is null where the mean size is within the margin. Agreement between methods doesn't show that they're right.", "quantities": [{"quantity": "the share of sites that aren't at charge +1 with the Fermi level at the conduction edge, before any hop, in %", "methods_and_checks": ["Plane-wave PAW DFT, in periodic amorphous cells of about 72 metal atoms that a learned potential quenched and r²SCAN relaxed. r²SCAN found the structures, and the hybrids are single points there. DD-PBE0 has 1/ε∞ of exact exchange, and HISS is a double range-separated hybrid. \"HSE06, relaxed\" is no single point, but has each structure converged again in HSE06. At each charge DFT relaxed starting structures about the site, and for a full shell that stayed there a learned potential proposed more. The lowest form at the site was taken, which needn't be the lowest in the cell. Where hops were searched, it then settled, step by step, into any lower minimum that it reaches with its electrons kept, either over less than 0.2 eV or, if that minimum is no hop away, by a way no higher than its lowest hop. Values are for the settled form unless they say otherwise. Only forms with the H on metal were searched, and a hydroxyl beside trapped electrons may lie lower. Further electrons count as the defect's if a metal within 4.2 Å of the H has a good share of them, so their trap may be a new bond beside it. Some starts at −1 moved metals or an O by 1 to 3 Å to make room for one, and how fast such a form arises is unknown. The learned potential followed up only the first round of those starts, and only where that gave a new or lower form. A formation energy has the Fermi level at the conduction edge, counts O from ½O₂ and H from ½H₂ at rest, and has Kumagai and Oba's correction for a charge's images. A level (q/q′) is the Fermi level at which those charges tie. Levels are counted from the same method's conduction edge in the perfect cell, with its atoms at rest, so a negative one is in the gap and a positive one in the band. A site that traps nothing in r²SCAN counts as a donor in the hybrids too, in which no search was made. From each method's conduction edge, 29 levels lay on average 0.57 eV higher in r²SCAN than in the RPA with G₀W₀'s edge, and 0.40 higher in HSE06 (19 and 14% of G₀W₀'s gap). DD-PBE0's and HISS's differed from the RPA's by 2 and 5% of it (root mean squares), though their gaps are 17% wider. In a larger sample r²SCAN's offset from the RPA was about 60% greater in Ga₂O₃ than in In-rich films, and HSE06's 35% (from seven and eight levels), so both probably understate a fall in levels with Ga. Shallow forms may ionise in a larger cell, and are commonest in films with little Ga. We found no measured thermodynamic level or formation energy of this defect in an amorphous film, so those and their trends with composition are unchecked. In crystalline ZnO, r²SCAN makes H on an O site a shallow donor, as is observed. Five of hydrogen's harmonic wavenumbers in crystalline ZnO and In₂O₃ were 5.3% from measured ones in r²SCAN (root mean square, with the stretches' anharmonicity taken out), which just misses our bar of 5%. This defect's two were 8% low and 5% high. HSE06's gap of amorphous InGaZnO₄ is 21% under measured ones, and DD-PBE0's and HISS's are 8 to 9% over."], "members": [{"member": "In:Ga:Zn = 2:1:3, cooled at 10 K/ps", "note": "Of 21 sites.", "r²SCAN": 0.0, "HSE06": 0.0, "DD-PBE0": 5.0, "HISS": 5.0}, {"member": "In:Ga:Zn = 5:1:3, cooled at 10 K/ps", "note": "Of 18 sites.", "r²SCAN": 0.0, "HSE06": 0.0, "DD-PBE0": 0.0, "HISS": 0.0}], "agreement": {"margin": 16.0, "all methods": {"on_each_member's_sign": {"agree": 0, "disagree": 0, "too_close_to_tell": 2}, "on_each_pair's_order": {"agree": 0, "disagree": 0, "too_close_to_tell": 1}}, "HSE06 against r²SCAN": {"on_each_member's_sign": {"agree": 0, "disagree": 0, "too_close_to_tell": 2}, "on_each_pair's_order": {"agree": 0, "disagree": 0, "too_close_to_tell": 1}, "mean_difference": 0.0, "mean_absolute_difference_as_percent_of_the_mean_size": null, "mean_absolute_difference_in_changes_between_members_as_percent_of_their_mean_size": null}, "DD-PBE0 against r²SCAN": {"on_each_member's_sign": {"agree": 0, "disagree": 0, "too_close_to_tell": 2}, "on_each_pair's_order": {"agree": 0, "disagree": 0, "too_close_to_tell": 1}, "mean_difference": 2.5, "mean_absolute_difference_as_percent_of_the_mean_size": null, "mean_absolute_difference_in_changes_between_members_as_percent_of_their_mean_size": null}, "HISS against r²SCAN": {"on_each_member's_sign": {"agree": 0, "disagree": 0, "too_close_to_tell": 2}, "on_each_pair's_order": {"agree": 0, "disagree": 0, "too_close_to_tell": 1}, "mean_difference": 2.5, "mean_absolute_difference_as_percent_of_the_mean_size": null, "mean_absolute_difference_in_changes_between_members_as_percent_of_their_mean_size": null}}}, {"quantity": "the mean over sites of the level (+1/−1) from the conduction edge, in eV", "methods_and_checks": ["Plane-wave PAW DFT, in periodic amorphous cells of about 72 metal atoms that a learned potential quenched and r²SCAN relaxed. r²SCAN found the structures, and the hybrids are single points there. DD-PBE0 has 1/ε∞ of exact exchange, and HISS is a double range-separated hybrid. \"HSE06, relaxed\" is no single point, but has each structure converged again in HSE06. At each charge DFT relaxed starting structures about the site, and for a full shell that stayed there a learned potential proposed more. The lowest form at the site was taken, which needn't be the lowest in the cell. Where hops were searched, it then settled, step by step, into any lower minimum that it reaches with its electrons kept, either over less than 0.2 eV or, if that minimum is no hop away, by a way no higher than its lowest hop. Values are for the settled form unless they say otherwise. Only forms with the H on metal were searched, and a hydroxyl beside trapped electrons may lie lower. Further electrons count as the defect's if a metal within 4.2 Å of the H has a good share of them, so their trap may be a new bond beside it. Some starts at −1 moved metals or an O by 1 to 3 Å to make room for one, and how fast such a form arises is unknown. The learned potential followed up only the first round of those starts, and only where that gave a new or lower form. A formation energy has the Fermi level at the conduction edge, counts O from ½O₂ and H from ½H₂ at rest, and has Kumagai and Oba's correction for a charge's images. A level (q/q′) is the Fermi level at which those charges tie. Levels are counted from the same method's conduction edge in the perfect cell, with its atoms at rest, so a negative one is in the gap and a positive one in the band. A site that has no such form, as one that traps nothing, has no value. Two sites of a cell that give the same values, as where they lead to one form, count once. The methods share their sites, so they can agree on a difference that is only the sites' scatter, and the margin is only about one standard error of a difference. From each method's conduction edge, 29 levels lay on average 0.57 eV higher in r²SCAN than in the RPA with G₀W₀'s edge, and 0.40 higher in HSE06 (19 and 14% of G₀W₀'s gap). DD-PBE0's and HISS's differed from the RPA's by 2 and 5% of it (root mean squares), though their gaps are 17% wider. In a larger sample r²SCAN's offset from the RPA was about 60% greater in Ga₂O₃ than in In-rich films, and HSE06's 35% (from seven and eight levels), so both probably understate a fall in levels with Ga. Shallow forms may ionise in a larger cell, and are commonest in films with little Ga. We found no measured thermodynamic level or formation energy of this defect in an amorphous film, so those and their trends with composition are unchecked. In crystalline ZnO, r²SCAN makes H on an O site a shallow donor, as is observed. Five of hydrogen's harmonic wavenumbers in crystalline ZnO and In₂O₃ were 5.3% from measured ones in r²SCAN (root mean square, with the stretches' anharmonicity taken out), which just misses our bar of 5%. This defect's two were 8% low and 5% high. HSE06's gap of amorphous InGaZnO₄ is 21% under measured ones, and DD-PBE0's and HISS's are 8 to 9% over."], "members": [{"member": "In:Ga:Zn = 2:1:3, cooled at 10 K/ps", "note": "Over 17 of 21 sites, with a standard error of about 0.07. At 13 of those 17 sites it rests on a form that is shallow in r²SCAN, with a filled level over the conduction edge or within 0.3 eV of it, and half or more of such forms ionised in a larger cell.", "r²SCAN": 0.98, "HSE06": 0.81, "DD-PBE0": 0.47, "HISS": 0.52, "HSE06, relaxed": 0.77}, {"member": "In:Ga:Zn = 5:1:3, cooled at 10 K/ps", "note": "Over 16 of 18 sites, with a standard error of about 0.05. At 11 of those 16 sites it rests on a form that is shallow in r²SCAN, with a filled level over the conduction edge or within 0.3 eV of it, and half or more of such forms ionised in a larger cell.", "r²SCAN": 1.07, "HSE06": 0.9, "DD-PBE0": 0.58, "HISS": 0.61, "HSE06, relaxed": 0.85}], "agreement": {"margin": 0.1, "all methods": {"on_each_member's_sign": {"agree": 2, "disagree": 0}, "on_each_pair's_order": {"agree": 0, "disagree": 0, "too_close_to_tell": 1}}, "HSE06 against r²SCAN": {"on_each_member's_sign": {"agree": 2, "disagree": 0}, "on_each_pair's_order": {"agree": 0, "disagree": 0, "too_close_to_tell": 1}, "mean_difference": -0.17, "mean_absolute_difference_as_percent_of_the_mean_size": 16.6, "mean_absolute_difference_in_changes_between_members_as_percent_of_their_mean_size": null}, "DD-PBE0 against r²SCAN": {"on_each_member's_sign": {"agree": 2, "disagree": 0}, "on_each_pair's_order": {"agree": 0, "disagree": 0, "too_close_to_tell": 1}, "mean_difference": -0.5, "mean_absolute_difference_as_percent_of_the_mean_size": 48.8, "mean_absolute_difference_in_changes_between_members_as_percent_of_their_mean_size": null}, "HISS against r²SCAN": {"on_each_member's_sign": {"agree": 2, "disagree": 0}, "on_each_pair's_order": {"agree": 0, "disagree": 0, "too_close_to_tell": 1}, "mean_difference": -0.46, "mean_absolute_difference_as_percent_of_the_mean_size": 44.9, "mean_absolute_difference_in_changes_between_members_as_percent_of_their_mean_size": null}, "HSE06, relaxed against r²SCAN": {"on_each_member's_sign": {"agree": 2, "disagree": 0}, "on_each_pair's_order": {"agree": 0, "disagree": 0, "too_close_to_tell": 1}, "mean_difference": -0.215, "mean_absolute_difference_as_percent_of_the_mean_size": 21.0, "mean_absolute_difference_in_changes_between_members_as_percent_of_their_mean_size": null}}}, {"quantity": "the mean over sites of the level (+1/−1) from the conduction edge once each charge has made the most downhill of its lowest few hops, if any, in eV", "methods_and_checks": ["Plane-wave PAW DFT, in periodic amorphous cells of about 72 metal atoms that a learned potential quenched and r²SCAN relaxed. r²SCAN found the structures, and the hybrids are single points there. DD-PBE0 has 1/ε∞ of exact exchange, and HISS is a double range-separated hybrid. \"HSE06, relaxed\" is no single point, but has each structure converged again in HSE06. At each charge DFT relaxed starting structures about the site, and for a full shell that stayed there a learned potential proposed more. The lowest form at the site was taken, which needn't be the lowest in the cell. Where hops were searched, it then settled, step by step, into any lower minimum that it reaches with its electrons kept, either over less than 0.2 eV or, if that minimum is no hop away, by a way no higher than its lowest hop. Values are for the settled form unless they say otherwise. Only forms with the H on metal were searched, and a hydroxyl beside trapped electrons may lie lower. Further electrons count as the defect's if a metal within 4.2 Å of the H has a good share of them, so their trap may be a new bond beside it. Some starts at −1 moved metals or an O by 1 to 3 Å to make room for one, and how fast such a form arises is unknown. The learned potential followed up only the first round of those starts, and only where that gave a new or lower form. A formation energy has the Fermi level at the conduction edge, counts O from ½O₂ and H from ½H₂ at rest, and has Kumagai and Oba's correction for a charge's images. A level (q/q′) is the Fermi level at which those charges tie. Levels are counted from the same method's conduction edge in the perfect cell, with its atoms at rest, so a negative one is in the gap and a positive one in the band. A site that has no such form, as one that traps nothing, has no value. Two sites of a cell that give the same values, as where they lead to one form, count once. The methods share their sites, so they can agree on a difference that is only the sites' scatter, and the margin is only about one standard error of a difference. From each method's conduction edge, 29 levels lay on average 0.57 eV higher in r²SCAN than in the RPA with G₀W₀'s edge, and 0.40 higher in HSE06 (19 and 14% of G₀W₀'s gap). DD-PBE0's and HISS's differed from the RPA's by 2 and 5% of it (root mean squares), though their gaps are 17% wider. In a larger sample r²SCAN's offset from the RPA was about 60% greater in Ga₂O₃ than in In-rich films, and HSE06's 35% (from seven and eight levels), so both probably understate a fall in levels with Ga. Shallow forms may ionise in a larger cell, and are commonest in films with little Ga. We found no measured thermodynamic level or formation energy of this defect in an amorphous film, so those and their trends with composition are unchecked. In crystalline ZnO, r²SCAN makes H on an O site a shallow donor, as is observed. Five of hydrogen's harmonic wavenumbers in crystalline ZnO and In₂O₃ were 5.3% from measured ones in r²SCAN (root mean square, with the stretches' anharmonicity taken out), which just misses our bar of 5%. This defect's two were 8% low and 5% high. HSE06's gap of amorphous InGaZnO₄ is 21% under measured ones, and DD-PBE0's and HISS's are 8 to 9% over."], "members": [{"member": "In:Ga:Zn = 2:1:3, cooled at 10 K/ps", "note": "Over 21 of 21 sites, with a standard error of about 0.07. At 16 of those 21 sites it rests on a form that is shallow in r²SCAN, with a filled level over the conduction edge or within 0.3 eV of it, and half or more of such forms ionised in a larger cell.", "r²SCAN": 1.02, "HSE06": 0.86, "DD-PBE0": 0.53, "HISS": 0.54}, {"member": "In:Ga:Zn = 5:1:3, cooled at 10 K/ps", "note": "Over 17 of 18 sites, with a standard error of about 0.06. At 13 of those 17 sites it rests on a form that is shallow in r²SCAN, with a filled level over the conduction edge or within 0.3 eV of it, and half or more of such forms ionised in a larger cell.", "r²SCAN": 1.23, "HSE06": 1.08, "DD-PBE0": 0.76, "HISS": 0.75, "HSE06, relaxed": 1.04}], "agreement": {"margin": 0.09, "all methods": {"on_each_member's_sign": {"agree": 2, "disagree": 0}, "on_each_pair's_order": {"agree": 1, "disagree": 0}}, "HSE06 against r²SCAN": {"on_each_member's_sign": {"agree": 2, "disagree": 0}, "on_each_pair's_order": {"agree": 1, "disagree": 0}, "mean_difference": -0.155, "mean_absolute_difference_as_percent_of_the_mean_size": 13.8, "mean_absolute_difference_in_changes_between_members_as_percent_of_their_mean_size": 4.8}, "DD-PBE0 against r²SCAN": {"on_each_member's_sign": {"agree": 2, "disagree": 0}, "on_each_pair's_order": {"agree": 1, "disagree": 0}, "mean_difference": -0.48, "mean_absolute_difference_as_percent_of_the_mean_size": 42.7, "mean_absolute_difference_in_changes_between_members_as_percent_of_their_mean_size": 9.5}, "HISS against r²SCAN": {"on_each_member's_sign": {"agree": 2, "disagree": 0}, "on_each_pair's_order": {"agree": 1, "disagree": 0}, "mean_difference": -0.48, "mean_absolute_difference_as_percent_of_the_mean_size": 42.7, "mean_absolute_difference_in_changes_between_members_as_percent_of_their_mean_size": 0.0}}}, {"quantity": "the mean over sites of the formation energy at charge +1, in eV", "methods_and_checks": ["Plane-wave PAW DFT, in periodic amorphous cells of about 72 metal atoms that a learned potential quenched and r²SCAN relaxed. r²SCAN found the structures, and the hybrids are single points there. DD-PBE0 has 1/ε∞ of exact exchange, and HISS is a double range-separated hybrid. \"HSE06, relaxed\" is no single point, but has each structure converged again in HSE06. At each charge DFT relaxed starting structures about the site, and for a full shell that stayed there a learned potential proposed more. The lowest form at the site was taken, which needn't be the lowest in the cell. Where hops were searched, it then settled, step by step, into any lower minimum that it reaches with its electrons kept, either over less than 0.2 eV or, if that minimum is no hop away, by a way no higher than its lowest hop. Values are for the settled form unless they say otherwise. Only forms with the H on metal were searched, and a hydroxyl beside trapped electrons may lie lower. Further electrons count as the defect's if a metal within 4.2 Å of the H has a good share of them, so their trap may be a new bond beside it. Some starts at −1 moved metals or an O by 1 to 3 Å to make room for one, and how fast such a form arises is unknown. The learned potential followed up only the first round of those starts, and only where that gave a new or lower form. A formation energy has the Fermi level at the conduction edge, counts O from ½O₂ and H from ½H₂ at rest, and has Kumagai and Oba's correction for a charge's images. A level (q/q′) is the Fermi level at which those charges tie. Levels are counted from the same method's conduction edge in the perfect cell, with its atoms at rest, so a negative one is in the gap and a positive one in the band. A site that has no such form, as one that traps nothing, has no value. Two sites of a cell that give the same values, as where they lead to one form, count once. The methods share their sites, so they can agree on a difference that is only the sites' scatter, and the margin is only about one standard error of a difference. From each method's conduction edge, 29 levels lay on average 0.57 eV higher in r²SCAN than in the RPA with G₀W₀'s edge, and 0.40 higher in HSE06 (19 and 14% of G₀W₀'s gap). DD-PBE0's and HISS's differed from the RPA's by 2 and 5% of it (root mean squares), though their gaps are 17% wider. In a larger sample r²SCAN's offset from the RPA was about 60% greater in Ga₂O₃ than in In-rich films, and HSE06's 35% (from seven and eight levels), so both probably understate a fall in levels with Ga. Shallow forms may ionise in a larger cell, and are commonest in films with little Ga. We found no measured thermodynamic level or formation energy of this defect in an amorphous film, so those and their trends with composition are unchecked. In crystalline ZnO, r²SCAN makes H on an O site a shallow donor, as is observed. Five of hydrogen's harmonic wavenumbers in crystalline ZnO and In₂O₃ were 5.3% from measured ones in r²SCAN (root mean square, with the stretches' anharmonicity taken out), which just misses our bar of 5%. This defect's two were 8% low and 5% high. HSE06's gap of amorphous InGaZnO₄ is 21% under measured ones, and DD-PBE0's and HISS's are 8 to 9% over."], "members": [{"member": "In:Ga:Zn = 2:1:3, cooled at 10 K/ps", "note": "Over 21 of 21 sites, with a standard error of about 0.09.", "r²SCAN": 2.88, "HSE06": 2.87, "DD-PBE0": 3.23, "HISS": 3.46, "HSE06, relaxed": 2.9}, {"member": "In:Ga:Zn = 5:1:3, cooled at 10 K/ps", "note": "Over 16 of 18 sites, with a standard error of about 0.09.", "r²SCAN": 2.85, "HSE06": 2.86, "DD-PBE0": 3.19, "HISS": 3.5, "HSE06, relaxed": 2.9}], "agreement": {"margin": 0.13, "all methods": {"on_each_member's_sign": {"agree": 2, "disagree": 0}, "on_each_pair's_order": {"agree": 0, "disagree": 0, "too_close_to_tell": 1}}, "HSE06 against r²SCAN": {"on_each_member's_sign": {"agree": 2, "disagree": 0}, "on_each_pair's_order": {"agree": 0, "disagree": 0, "too_close_to_tell": 1}, "mean_difference": 0.0, "mean_absolute_difference_as_percent_of_the_mean_size": 0.3, "mean_absolute_difference_in_changes_between_members_as_percent_of_their_mean_size": null}, "DD-PBE0 against r²SCAN": {"on_each_member's_sign": {"agree": 2, "disagree": 0}, "on_each_pair's_order": {"agree": 0, "disagree": 0, "too_close_to_tell": 1}, "mean_difference": 0.345, "mean_absolute_difference_as_percent_of_the_mean_size": 12.0, "mean_absolute_difference_in_changes_between_members_as_percent_of_their_mean_size": null}, "HISS against r²SCAN": {"on_each_member's_sign": {"agree": 2, "disagree": 0}, "on_each_pair's_order": {"agree": 0, "disagree": 0, "too_close_to_tell": 1}, "mean_difference": 0.615, "mean_absolute_difference_as_percent_of_the_mean_size": 21.5, "mean_absolute_difference_in_changes_between_members_as_percent_of_their_mean_size": null}, "HSE06, relaxed against r²SCAN": {"on_each_member's_sign": {"agree": 2, "disagree": 0}, "on_each_pair's_order": {"agree": 0, "disagree": 0, "too_close_to_tell": 1}, "mean_difference": 0.035, "mean_absolute_difference_as_percent_of_the_mean_size": 1.2, "mean_absolute_difference_in_changes_between_members_as_percent_of_their_mean_size": null}}}, {"quantity": "the mean over sites of the formation energy at charge −1, in eV", "methods_and_checks": ["Plane-wave PAW DFT, in periodic amorphous cells of about 72 metal atoms that a learned potential quenched and r²SCAN relaxed. r²SCAN found the structures, and the hybrids are single points there. DD-PBE0 has 1/ε∞ of exact exchange, and HISS is a double range-separated hybrid. \"HSE06, relaxed\" is no single point, but has each structure converged again in HSE06. At each charge DFT relaxed starting structures about the site, and for a full shell that stayed there a learned potential proposed more. The lowest form at the site was taken, which needn't be the lowest in the cell. Where hops were searched, it then settled, step by step, into any lower minimum that it reaches with its electrons kept, either over less than 0.2 eV or, if that minimum is no hop away, by a way no higher than its lowest hop. Values are for the settled form unless they say otherwise. Only forms with the H on metal were searched, and a hydroxyl beside trapped electrons may lie lower. Further electrons count as the defect's if a metal within 4.2 Å of the H has a good share of them, so their trap may be a new bond beside it. Some starts at −1 moved metals or an O by 1 to 3 Å to make room for one, and how fast such a form arises is unknown. The learned potential followed up only the first round of those starts, and only where that gave a new or lower form. A formation energy has the Fermi level at the conduction edge, counts O from ½O₂ and H from ½H₂ at rest, and has Kumagai and Oba's correction for a charge's images. A level (q/q′) is the Fermi level at which those charges tie. Levels are counted from the same method's conduction edge in the perfect cell, with its atoms at rest, so a negative one is in the gap and a positive one in the band. A site that has no such form, as one that traps nothing, has no value. Two sites of a cell that give the same values, as where they lead to one form, count once. The methods share their sites, so they can agree on a difference that is only the sites' scatter, and the margin is only about one standard error of a difference. From each method's conduction edge, 29 levels lay on average 0.57 eV higher in r²SCAN than in the RPA with G₀W₀'s edge, and 0.40 higher in HSE06 (19 and 14% of G₀W₀'s gap). DD-PBE0's and HISS's differed from the RPA's by 2 and 5% of it (root mean squares), though their gaps are 17% wider. In a larger sample r²SCAN's offset from the RPA was about 60% greater in Ga₂O₃ than in In-rich films, and HSE06's 35% (from seven and eight levels), so both probably understate a fall in levels with Ga. Shallow forms may ionise in a larger cell, and are commonest in films with little Ga. We found no measured thermodynamic level or formation energy of this defect in an amorphous film, so those and their trends with composition are unchecked. In crystalline ZnO, r²SCAN makes H on an O site a shallow donor, as is observed. Five of hydrogen's harmonic wavenumbers in crystalline ZnO and In₂O₃ were 5.3% from measured ones in r²SCAN (root mean square, with the stretches' anharmonicity taken out), which just misses our bar of 5%. This defect's two were 8% low and 5% high. HSE06's gap of amorphous InGaZnO₄ is 21% under measured ones, and DD-PBE0's and HISS's are 8 to 9% over."], "members": [{"member": "In:Ga:Zn = 2:1:3, cooled at 10 K/ps", "note": "Over 17 of 21 sites, with a standard error of about 0.13. At 13 of those 17 sites it rests on a form that is shallow in r²SCAN, with a filled level over the conduction edge or within 0.3 eV of it, and half or more of such forms ionised in a larger cell.", "r²SCAN": 4.82, "HSE06": 4.45, "DD-PBE0": 4.13, "HISS": 4.46, "HSE06, relaxed": 4.4}, {"member": "In:Ga:Zn = 5:1:3, cooled at 10 K/ps", "note": "Over 18 of 18 sites, with a standard error of about 0.07. At 13 of those 18 sites it rests on a form that is shallow in r²SCAN, with a filled level over the conduction edge or within 0.3 eV of it, and half or more of such forms ionised in a larger cell.", "r²SCAN": 4.97, "HSE06": 4.63, "DD-PBE0": 4.33, "HISS": 4.69, "HSE06, relaxed": 4.59}], "agreement": {"margin": 0.19, "all methods": {"on_each_member's_sign": {"agree": 2, "disagree": 0}, "on_each_pair's_order": {"agree": 0, "disagree": 0, "too_close_to_tell": 1}}, "HSE06 against r²SCAN": {"on_each_member's_sign": {"agree": 2, "disagree": 0}, "on_each_pair's_order": {"agree": 0, "disagree": 0, "too_close_to_tell": 1}, "mean_difference": -0.355, "mean_absolute_difference_as_percent_of_the_mean_size": 7.3, "mean_absolute_difference_in_changes_between_members_as_percent_of_their_mean_size": null}, "DD-PBE0 against r²SCAN": {"on_each_member's_sign": {"agree": 2, "disagree": 0}, "on_each_pair's_order": {"agree": 0, "disagree": 0, "too_close_to_tell": 1}, "mean_difference": -0.665, "mean_absolute_difference_as_percent_of_the_mean_size": 13.6, "mean_absolute_difference_in_changes_between_members_as_percent_of_their_mean_size": null}, "HISS against r²SCAN": {"on_each_member's_sign": {"agree": 2, "disagree": 0}, "on_each_pair's_order": {"agree": 0, "disagree": 0, "too_close_to_tell": 1}, "mean_difference": -0.32, "mean_absolute_difference_as_percent_of_the_mean_size": 6.5, "mean_absolute_difference_in_changes_between_members_as_percent_of_their_mean_size": null}, "HSE06, relaxed against r²SCAN": {"on_each_member's_sign": {"agree": 2, "disagree": 0}, "on_each_pair's_order": {"agree": 0, "disagree": 0, "too_close_to_tell": 1}, "mean_difference": -0.4, "mean_absolute_difference_as_percent_of_the_mean_size": 8.2, "mean_absolute_difference_in_changes_between_members_as_percent_of_their_mean_size": null}}}, {"quantity": "the mean over sites of the trapped electrons' Kohn–Sham level, where it's the highest filled one, at charge −1, from the conduction edge, in eV", "methods_and_checks": ["Plane-wave PAW DFT, in periodic amorphous cells of about 72 metal atoms that a learned potential quenched and r²SCAN relaxed. r²SCAN found the structures, and the hybrids are single points there. DD-PBE0 has 1/ε∞ of exact exchange, and HISS is a double range-separated hybrid. \"HSE06, relaxed\" is no single point, but has each structure converged again in HSE06. At each charge DFT relaxed starting structures about the site, and for a full shell that stayed there a learned potential proposed more. The lowest form at the site was taken, which needn't be the lowest in the cell. Where hops were searched, it then settled, step by step, into any lower minimum that it reaches with its electrons kept, either over less than 0.2 eV or, if that minimum is no hop away, by a way no higher than its lowest hop. Values are for the settled form unless they say otherwise. Only forms with the H on metal were searched, and a hydroxyl beside trapped electrons may lie lower. Further electrons count as the defect's if a metal within 4.2 Å of the H has a good share of them, so their trap may be a new bond beside it. Some starts at −1 moved metals or an O by 1 to 3 Å to make room for one, and how fast such a form arises is unknown. The learned potential followed up only the first round of those starts, and only where that gave a new or lower form. A formation energy has the Fermi level at the conduction edge, counts O from ½O₂ and H from ½H₂ at rest, and has Kumagai and Oba's correction for a charge's images. A level (q/q′) is the Fermi level at which those charges tie. Levels are counted from the same method's conduction edge in the perfect cell, with its atoms at rest, so a negative one is in the gap and a positive one in the band. A site that has no such form, as one that traps nothing, has no value. Two sites of a cell that give the same values, as where they lead to one form, count once. The methods share their sites, so they can agree on a difference that is only the sites' scatter, and the margin is only about one standard error of a difference. From each method's conduction edge, 29 levels lay on average 0.57 eV higher in r²SCAN than in the RPA with G₀W₀'s edge, and 0.40 higher in HSE06 (19 and 14% of G₀W₀'s gap). DD-PBE0's and HISS's differed from the RPA's by 2 and 5% of it (root mean squares), though their gaps are 17% wider. In a larger sample r²SCAN's offset from the RPA was about 60% greater in Ga₂O₃ than in In-rich films, and HSE06's 35% (from seven and eight levels), so both probably understate a fall in levels with Ga. Shallow forms may ionise in a larger cell, and are commonest in films with little Ga. We found no measured thermodynamic level or formation energy of this defect in an amorphous film, so those and their trends with composition are unchecked. In crystalline ZnO, r²SCAN makes H on an O site a shallow donor, as is observed. Five of hydrogen's harmonic wavenumbers in crystalline ZnO and In₂O₃ were 5.3% from measured ones in r²SCAN (root mean square, with the stretches' anharmonicity taken out), which just misses our bar of 5%. This defect's two were 8% low and 5% high. HSE06's gap of amorphous InGaZnO₄ is 21% under measured ones, and DD-PBE0's and HISS's are 8 to 9% over."], "members": [{"member": "In:Ga:Zn = 2:1:3, cooled at 10 K/ps", "note": "Over 17 of 21 sites, with a standard error of about 0.08. It leaves out any site whose level is buried in the valence band in one of these methods, and so may be too shallow. At 13 of those 17 sites it rests on a form that is shallow in r²SCAN, with a filled level over the conduction edge or within 0.3 eV of it, and half or more of such forms ionised in a larger cell.", "r²SCAN": -0.09, "HSE06": -0.66, "DD-PBE0": -1.38, "HISS": -1.14, "HSE06, relaxed": -0.76}, {"member": "In:Ga:Zn = 5:1:3, cooled at 10 K/ps", "note": "Over 17 of 18 sites, with a standard error of about 0.06. It leaves out any site whose level is buried in the valence band in one of these methods, and so may be too shallow. At 13 of those 17 sites it rests on a form that is shallow in r²SCAN, with a filled level over the conduction edge or within 0.3 eV of it, and half or more of such forms ionised in a larger cell.", "r²SCAN": -0.12, "HSE06": -0.67, "DD-PBE0": -1.36, "HISS": -1.18, "HSE06, relaxed": -0.77}], "agreement": {"margin": 0.12, "all methods": {"on_each_member's_sign": {"agree": 0, "disagree": 0, "too_close_to_tell": 2}, "on_each_pair's_order": {"agree": 0, "disagree": 0, "too_close_to_tell": 1}}, "HSE06 against r²SCAN": {"on_each_member's_sign": {"agree": 0, "disagree": 0, "too_close_to_tell": 2}, "on_each_pair's_order": {"agree": 0, "disagree": 0, "too_close_to_tell": 1}, "mean_difference": -0.56, "mean_absolute_difference_as_percent_of_the_mean_size": null, "mean_absolute_difference_in_changes_between_members_as_percent_of_their_mean_size": null}, "DD-PBE0 against r²SCAN": {"on_each_member's_sign": {"agree": 0, "disagree": 0, "too_close_to_tell": 2}, "on_each_pair's_order": {"agree": 0, "disagree": 0, "too_close_to_tell": 1}, "mean_difference": -1.27, "mean_absolute_difference_as_percent_of_the_mean_size": null, "mean_absolute_difference_in_changes_between_members_as_percent_of_their_mean_size": null}, "HISS against r²SCAN": {"on_each_member's_sign": {"agree": 0, "disagree": 0, "too_close_to_tell": 2}, "on_each_pair's_order": {"agree": 0, "disagree": 0, "too_close_to_tell": 1}, "mean_difference": -1.05, "mean_absolute_difference_as_percent_of_the_mean_size": null, "mean_absolute_difference_in_changes_between_members_as_percent_of_their_mean_size": null}, "HSE06, relaxed against r²SCAN": {"on_each_member's_sign": {"agree": 0, "disagree": 0, "too_close_to_tell": 2}, "on_each_pair's_order": {"agree": 0, "disagree": 0, "too_close_to_tell": 1}, "mean_difference": -0.66, "mean_absolute_difference_as_percent_of_the_mean_size": null, "mean_absolute_difference_in_changes_between_members_as_percent_of_their_mean_size": null}}}, {"quantity": "the mean over sites of the energy of filling the same site's vacancy from H₂, from charge 0 to +1, for each H and with electrons at the conduction edge, in eV", "methods_and_checks": ["Plane-wave PAW DFT, in periodic amorphous cells of about 72 metal atoms that a learned potential quenched and r²SCAN relaxed. r²SCAN found the structures, and the hybrids are single points there. DD-PBE0 has 1/ε∞ of exact exchange, and HISS is a double range-separated hybrid. \"HSE06, relaxed\" is no single point, but has each structure converged again in HSE06. At each charge DFT relaxed starting structures about the site, and for a full shell that stayed there a learned potential proposed more. The lowest form at the site was taken, which needn't be the lowest in the cell. Where hops were searched, it then settled, step by step, into any lower minimum that it reaches with its electrons kept, either over less than 0.2 eV or, if that minimum is no hop away, by a way no higher than its lowest hop. Values are for the settled form unless they say otherwise. Only forms with the H on metal were searched, and a hydroxyl beside trapped electrons may lie lower. Further electrons count as the defect's if a metal within 4.2 Å of the H has a good share of them, so their trap may be a new bond beside it. Some starts at −1 moved metals or an O by 1 to 3 Å to make room for one, and how fast such a form arises is unknown. The learned potential followed up only the first round of those starts, and only where that gave a new or lower form. A formation energy has the Fermi level at the conduction edge, counts O from ½O₂ and H from ½H₂ at rest, and has Kumagai and Oba's correction for a charge's images. A level (q/q′) is the Fermi level at which those charges tie. Levels are counted from the same method's conduction edge in the perfect cell, with its atoms at rest, so a negative one is in the gap and a positive one in the band. A site that has no such form, as one that traps nothing, has no value. Two sites of a cell that give the same values, as where they lead to one form, count once. The methods share their sites, so they can agree on a difference that is only the sites' scatter, and the margin is only about one standard error of a difference. From each method's conduction edge, 29 levels lay on average 0.57 eV higher in r²SCAN than in the RPA with G₀W₀'s edge, and 0.40 higher in HSE06 (19 and 14% of G₀W₀'s gap). DD-PBE0's and HISS's differed from the RPA's by 2 and 5% of it (root mean squares), though their gaps are 17% wider. In a larger sample r²SCAN's offset from the RPA was about 60% greater in Ga₂O₃ than in In-rich films, and HSE06's 35% (from seven and eight levels), so both probably understate a fall in levels with Ga. Shallow forms may ionise in a larger cell, and are commonest in films with little Ga. We found no measured thermodynamic level or formation energy of this defect in an amorphous film, so those and their trends with composition are unchecked. In crystalline ZnO, r²SCAN makes H on an O site a shallow donor, as is observed. Five of hydrogen's harmonic wavenumbers in crystalline ZnO and In₂O₃ were 5.3% from measured ones in r²SCAN (root mean square, with the stretches' anharmonicity taken out), which just misses our bar of 5%. This defect's two were 8% low and 5% high. HSE06's gap of amorphous InGaZnO₄ is 21% under measured ones, and DD-PBE0's and HISS's are 8 to 9% over."], "members": [{"member": "In:Ga:Zn = 2:1:3, cooled at 10 K/ps", "note": "Over 18 of 21 sites, with a standard error of about 0.11.", "r²SCAN": -0.71, "HSE06": -0.49, "DD-PBE0": -0.18, "HISS": -0.33, "HSE06, relaxed": -0.45}, {"member": "In:Ga:Zn = 5:1:3, cooled at 10 K/ps", "note": "Over 13 of 18 sites, with a standard error of about 0.09.", "r²SCAN": -0.79, "HSE06": -0.58, "DD-PBE0": -0.28, "HISS": -0.45, "HSE06, relaxed": -0.54}], "agreement": {"margin": 0.15, "all methods": {"on_each_member's_sign": {"agree": 2, "disagree": 0}, "on_each_pair's_order": {"agree": 0, "disagree": 0, "too_close_to_tell": 1}}, "HSE06 against r²SCAN": {"on_each_member's_sign": {"agree": 2, "disagree": 0}, "on_each_pair's_order": {"agree": 0, "disagree": 0, "too_close_to_tell": 1}, "mean_difference": 0.215, "mean_absolute_difference_as_percent_of_the_mean_size": 28.7, "mean_absolute_difference_in_changes_between_members_as_percent_of_their_mean_size": null}, "DD-PBE0 against r²SCAN": {"on_each_member's_sign": {"agree": 2, "disagree": 0}, "on_each_pair's_order": {"agree": 0, "disagree": 0, "too_close_to_tell": 1}, "mean_difference": 0.52, "mean_absolute_difference_as_percent_of_the_mean_size": 69.3, "mean_absolute_difference_in_changes_between_members_as_percent_of_their_mean_size": null}, "HISS against r²SCAN": {"on_each_member's_sign": {"agree": 2, "disagree": 0}, "on_each_pair's_order": {"agree": 0, "disagree": 0, "too_close_to_tell": 1}, "mean_difference": 0.36, "mean_absolute_difference_as_percent_of_the_mean_size": 48.0, "mean_absolute_difference_in_changes_between_members_as_percent_of_their_mean_size": null}, "HSE06, relaxed against r²SCAN": {"on_each_member's_sign": {"agree": 2, "disagree": 0}, "on_each_pair's_order": {"agree": 0, "disagree": 0, "too_close_to_tell": 1}, "mean_difference": 0.255, "mean_absolute_difference_as_percent_of_the_mean_size": 34.0, "mean_absolute_difference_in_changes_between_members_as_percent_of_their_mean_size": null}}}, {"quantity": "the mean over sites of the energy of filling the same site's vacancy from H₂, from charge +2 to +1, for each H and with electrons at the conduction edge, in eV", "methods_and_checks": ["Plane-wave PAW DFT, in periodic amorphous cells of about 72 metal atoms that a learned potential quenched and r²SCAN relaxed. r²SCAN found the structures, and the hybrids are single points there. DD-PBE0 has 1/ε∞ of exact exchange, and HISS is a double range-separated hybrid. \"HSE06, relaxed\" is no single point, but has each structure converged again in HSE06. At each charge DFT relaxed starting structures about the site, and for a full shell that stayed there a learned potential proposed more. The lowest form at the site was taken, which needn't be the lowest in the cell. Where hops were searched, it then settled, step by step, into any lower minimum that it reaches with its electrons kept, either over less than 0.2 eV or, if that minimum is no hop away, by a way no higher than its lowest hop. Values are for the settled form unless they say otherwise. Only forms with the H on metal were searched, and a hydroxyl beside trapped electrons may lie lower. Further electrons count as the defect's if a metal within 4.2 Å of the H has a good share of them, so their trap may be a new bond beside it. Some starts at −1 moved metals or an O by 1 to 3 Å to make room for one, and how fast such a form arises is unknown. The learned potential followed up only the first round of those starts, and only where that gave a new or lower form. A formation energy has the Fermi level at the conduction edge, counts O from ½O₂ and H from ½H₂ at rest, and has Kumagai and Oba's correction for a charge's images. A level (q/q′) is the Fermi level at which those charges tie. Levels are counted from the same method's conduction edge in the perfect cell, with its atoms at rest, so a negative one is in the gap and a positive one in the band. A site that has no such form, as one that traps nothing, has no value. Two sites of a cell that give the same values, as where they lead to one form, count once. The methods share their sites, so they can agree on a difference that is only the sites' scatter, and the margin is only about one standard error of a difference. From each method's conduction edge, 29 levels lay on average 0.57 eV higher in r²SCAN than in the RPA with G₀W₀'s edge, and 0.40 higher in HSE06 (19 and 14% of G₀W₀'s gap). DD-PBE0's and HISS's differed from the RPA's by 2 and 5% of it (root mean squares), though their gaps are 17% wider. In a larger sample r²SCAN's offset from the RPA was about 60% greater in Ga₂O₃ than in In-rich films, and HSE06's 35% (from seven and eight levels), so both probably understate a fall in levels with Ga. Shallow forms may ionise in a larger cell, and are commonest in films with little Ga. We found no measured thermodynamic level or formation energy of this defect in an amorphous film, so those and their trends with composition are unchecked. In crystalline ZnO, r²SCAN makes H on an O site a shallow donor, as is observed. Five of hydrogen's harmonic wavenumbers in crystalline ZnO and In₂O₃ were 5.3% from measured ones in r²SCAN (root mean square, with the stretches' anharmonicity taken out), which just misses our bar of 5%. This defect's two were 8% low and 5% high. HSE06's gap of amorphous InGaZnO₄ is 21% under measured ones, and DD-PBE0's and HISS's are 8 to 9% over."], "members": [{"member": "In:Ga:Zn = 2:1:3, cooled at 10 K/ps", "note": "Over 17 of 21 sites, with a standard error of about 0.11.", "r²SCAN": -0.23, "HSE06": -0.4, "DD-PBE0": -0.75, "HISS": -0.84, "HSE06, relaxed": -0.42}, {"member": "In:Ga:Zn = 5:1:3, cooled at 10 K/ps", "note": "Over 12 of 18 sites, with a standard error of about 0.08.", "r²SCAN": 0.02, "HSE06": -0.13, "DD-PBE0": -0.46, "HISS": -0.59, "HSE06, relaxed": -0.16}], "agreement": {"margin": 0.15, "all methods": {"on_each_member's_sign": {"agree": 1, "disagree": 0, "too_close_to_tell": 1}, "on_each_pair's_order": {"agree": 1, "disagree": 0}}, "HSE06 against r²SCAN": {"on_each_member's_sign": {"agree": 1, "disagree": 0, "too_close_to_tell": 1}, "on_each_pair's_order": {"agree": 1, "disagree": 0}, "mean_difference": -0.16, "mean_absolute_difference_as_percent_of_the_mean_size": null, "mean_absolute_difference_in_changes_between_members_as_percent_of_their_mean_size": 8.0}, "DD-PBE0 against r²SCAN": {"on_each_member's_sign": {"agree": 1, "disagree": 0, "too_close_to_tell": 1}, "on_each_pair's_order": {"agree": 1, "disagree": 0}, "mean_difference": -0.5, "mean_absolute_difference_as_percent_of_the_mean_size": null, "mean_absolute_difference_in_changes_between_members_as_percent_of_their_mean_size": 16.0}, "HISS against r²SCAN": {"on_each_member's_sign": {"agree": 1, "disagree": 0, "too_close_to_tell": 1}, "on_each_pair's_order": {"agree": 1, "disagree": 0}, "mean_difference": -0.61, "mean_absolute_difference_as_percent_of_the_mean_size": null, "mean_absolute_difference_in_changes_between_members_as_percent_of_their_mean_size": 0.0}, "HSE06, relaxed against r²SCAN": {"on_each_member's_sign": {"agree": 1, "disagree": 0, "too_close_to_tell": 1}, "on_each_pair's_order": {"agree": 1, "disagree": 0}, "mean_difference": -0.185, "mean_absolute_difference_as_percent_of_the_mean_size": null, "mean_absolute_difference_in_changes_between_members_as_percent_of_their_mean_size": 4.0}}}, {"quantity": "the mean over sites of the barrier of the lowest hop found at charge +1 (H moves among the metals), in eV", "methods_and_checks": ["Plane-wave PAW DFT, in periodic amorphous cells of about 72 metal atoms that a learned potential quenched and r²SCAN relaxed. r²SCAN found the structures, and the hybrids are single points there. DD-PBE0 has 1/ε∞ of exact exchange, and HISS is a double range-separated hybrid. \"HSE06, relaxed\" is no single point, but has each structure converged again in HSE06. At each charge DFT relaxed starting structures about the site, and for a full shell that stayed there a learned potential proposed more. The lowest form at the site was taken, which needn't be the lowest in the cell. Where hops were searched, it then settled, step by step, into any lower minimum that it reaches with its electrons kept, either over less than 0.2 eV or, if that minimum is no hop away, by a way no higher than its lowest hop. Values are for the settled form unless they say otherwise. Only forms with the H on metal were searched, and a hydroxyl beside trapped electrons may lie lower. Further electrons count as the defect's if a metal within 4.2 Å of the H has a good share of them, so their trap may be a new bond beside it. Some starts at −1 moved metals or an O by 1 to 3 Å to make room for one, and how fast such a form arises is unknown. The learned potential followed up only the first round of those starts, and only where that gave a new or lower form. A hop moves an O or H by over 1.5 Å to another site, or changes what an H is bonded to. It keeps any trapped electrons at every minimum and saddle on its way, and in r²SCAN has a barrier back of at least 0.15 eV. Its barrier is r²SCAN's highest saddle over the start, with no zero-point energy or correction for images. Where it has several, those within 0.1 eV of that one were tested too, and some lower ones, as where its prefactor is large. Its rate adds the waiting time over any of them that lengthens the wait by a quarter or more in some method. An untested one may still be the slowest. A rate is along that one way, and counts no time in any minimum but the start. A hop's end may fall further. A single hop may be undone, so these aren't the activation energies of diffusion. A hop is a site's lowest of its sort in r²SCAN, even where the defect would sooner ionise. A site has no value where none of that sort was converged, and may have none where its search suggests a lower one, so those that have one needn't be typical. Nor has it one in a method in which the hop is shallow, with a filled level at its start or a counted saddle over the conduction edge or within 0.3 eV of it. Two sites of a cell that give the same values, as where they lead to one form, count once. The methods share their sites, so they can agree on a difference that is only the sites' scatter, and the margin is only about one standard error of a difference. Against the RPA at the same structures, 36 barriers of defects with H were on average 12% lower in r²SCAN, and 7 to 8% in HSE06 and DD-PBE0, while HISS's scattered by 12%. For 24 of bare vacancies, the root mean square difference was 5% in HSE06 and DD-PBE0, 10% in r²SCAN and 14% in HISS. Converged again in cells eight times as large, in r²SCAN at the lower cutoff, 61 barriers moved by 0.10 eV (root mean square; 12% of their mean), and most where the defect rearranges the film widely. Nine more had saddles whose filled level lay over r²SCAN's conduction edge or within 0.3 eV of it, and at least four of those ionised. Even with their electrons kept at the defect, the nine fell by 25% on average (17% in HSE06 at those structures), and two by over 75%. We found no measured barrier or rate that is known to be this defect's, so these values are unchecked. Models of films' anneals and transistors' drift that were built on like calculations have missed their tests against measurements."], "members": [{"member": "In:Ga:Zn = 2:1:3, cooled at 10 K/ps", "note": "Over 18 of 21 sites, with a standard error of about 0.19. In r²SCAN the defect would probably ionise first at 5 of them.", "r²SCAN": 1.69, "HSE06": 1.75, "DD-PBE0": 1.76, "HISS": 1.89, "HSE06, relaxed": 1.75}, {"member": "In:Ga:Zn = 5:1:3, cooled at 10 K/ps", "note": "Over 14 of 18 sites, with a standard error of about 0.22. In r²SCAN the defect would probably ionise first at 5 of them.", "r²SCAN": 1.77, "HSE06": 1.79, "DD-PBE0": 1.8, "HISS": 1.88, "HSE06, relaxed": 1.79}], "agreement": {"margin": 0.32, "all methods": {"on_each_member's_sign": {"agree": 2, "disagree": 0}, "on_each_pair's_order": {"agree": 0, "disagree": 0, "too_close_to_tell": 1}}, "HSE06 against r²SCAN": {"on_each_member's_sign": {"agree": 2, "disagree": 0}, "on_each_pair's_order": {"agree": 0, "disagree": 0, "too_close_to_tell": 1}, "mean_difference": 0.04, "mean_absolute_difference_as_percent_of_the_mean_size": 2.3, "mean_absolute_difference_in_changes_between_members_as_percent_of_their_mean_size": null}, "DD-PBE0 against r²SCAN": {"on_each_member's_sign": {"agree": 2, "disagree": 0}, "on_each_pair's_order": {"agree": 0, "disagree": 0, "too_close_to_tell": 1}, "mean_difference": 0.05, "mean_absolute_difference_as_percent_of_the_mean_size": 2.9, "mean_absolute_difference_in_changes_between_members_as_percent_of_their_mean_size": null}, "HISS against r²SCAN": {"on_each_member's_sign": {"agree": 2, "disagree": 0}, "on_each_pair's_order": {"agree": 0, "disagree": 0, "too_close_to_tell": 1}, "mean_difference": 0.155, "mean_absolute_difference_as_percent_of_the_mean_size": 9.0, "mean_absolute_difference_in_changes_between_members_as_percent_of_their_mean_size": null}, "HSE06, relaxed against r²SCAN": {"on_each_member's_sign": {"agree": 2, "disagree": 0}, "on_each_pair's_order": {"agree": 0, "disagree": 0, "too_close_to_tell": 1}, "mean_difference": 0.04, "mean_absolute_difference_as_percent_of_the_mean_size": 2.3, "mean_absolute_difference_in_changes_between_members_as_percent_of_their_mean_size": null}}}, {"quantity": "the mean over sites of log10 of the rate per second of the lowest hop found at charge +1 (H moves among the metals), at 400 °C", "methods_and_checks": ["Plane-wave PAW DFT, in periodic amorphous cells of about 72 metal atoms that a learned potential quenched and r²SCAN relaxed. r²SCAN found the structures, and the hybrids are single points there. DD-PBE0 has 1/ε∞ of exact exchange, and HISS is a double range-separated hybrid. \"HSE06, relaxed\" is no single point, but has each structure converged again in HSE06. At each charge DFT relaxed starting structures about the site, and for a full shell that stayed there a learned potential proposed more. The lowest form at the site was taken, which needn't be the lowest in the cell. Where hops were searched, it then settled, step by step, into any lower minimum that it reaches with its electrons kept, either over less than 0.2 eV or, if that minimum is no hop away, by a way no higher than its lowest hop. Values are for the settled form unless they say otherwise. Only forms with the H on metal were searched, and a hydroxyl beside trapped electrons may lie lower. Further electrons count as the defect's if a metal within 4.2 Å of the H has a good share of them, so their trap may be a new bond beside it. Some starts at −1 moved metals or an O by 1 to 3 Å to make room for one, and how fast such a form arises is unknown. The learned potential followed up only the first round of those starts, and only where that gave a new or lower form. A hop moves an O or H by over 1.5 Å to another site, or changes what an H is bonded to. It keeps any trapped electrons at every minimum and saddle on its way, and in r²SCAN has a barrier back of at least 0.15 eV. Its barrier is r²SCAN's highest saddle over the start, with no zero-point energy or correction for images. Where it has several, those within 0.1 eV of that one were tested too, and some lower ones, as where its prefactor is large. Its rate adds the waiting time over any of them that lengthens the wait by a quarter or more in some method. An untested one may still be the slowest. A rate is along that one way, and counts no time in any minimum but the start. A hop's end may fall further. A single hop may be undone, so these aren't the activation energies of diffusion. A hop is a site's lowest of its sort in r²SCAN, even where the defect would sooner ionise. A site has no value where none of that sort was converged, and may have none where its search suggests a lower one, so those that have one needn't be typical. Nor has it one in a method in which the hop is shallow, with a filled level at its start or a counted saddle over the conduction edge or within 0.3 eV of it. Rates are from harmonic transition-state theory with quantum modes and no thermal expansion, times Skodje and Truhlar's tunnelling factor for a parabolic barrier. A prefactor is one saddle's rate divided by exp(−barrier/kT), so it includes the zero-point energy, which the barrier leaves out. Every method's rate has r²SCAN's prefactor, in which any other mode within 15 cm⁻¹ of zero counts as 15. Two sites of a cell that give the same values, as where they lead to one form, count once. The methods share their sites, so they can agree on a difference that is only the sites' scatter, and the margin is only about one standard error of a difference. Against the RPA at the same structures, 36 barriers of defects with H were on average 12% lower in r²SCAN, and 7 to 8% in HSE06 and DD-PBE0, while HISS's scattered by 12%. For 24 of bare vacancies, the root mean square difference was 5% in HSE06 and DD-PBE0, 10% in r²SCAN and 14% in HISS. Converged again in cells eight times as large, in r²SCAN at the lower cutoff, 61 barriers moved by 0.10 eV (root mean square; 12% of their mean), and most where the defect rearranges the film widely. Nine more had saddles whose filled level lay over r²SCAN's conduction edge or within 0.3 eV of it, and at least four of those ionised. Even with their electrons kept at the defect, the nine fell by 25% on average (17% in HSE06 at those structures), and two by over 75%. We found no measured barrier or rate that is known to be this defect's, so these values are unchecked. Models of films' anneals and transistors' drift that were built on like calculations have missed their tests against measurements."], "members": [{"member": "In:Ga:Zn = 2:1:3, cooled at 10 K/ps", "note": "Over 18 of 21 sites, with a standard error of about 1.38. In r²SCAN the defect would probably ionise first at 5 of them.", "r²SCAN": 0.6, "HSE06": 0.1, "DD-PBE0": 0.1, "HISS": -0.9, "HSE06, relaxed": 0.2}, {"member": "In:Ga:Zn = 5:1:3, cooled at 10 K/ps", "note": "Over 14 of 18 sites, with a standard error of about 1.57. In r²SCAN the defect would probably ionise first at 5 of them.", "r²SCAN": 0.1, "HSE06": -0.1, "DD-PBE0": -0.1, "HISS": -0.8, "HSE06, relaxed": -0.1}], "agreement": {"margin": 2.22, "all methods": {"on_each_member's_sign": {"agree": 0, "disagree": 0, "too_close_to_tell": 2}, "on_each_pair's_order": {"agree": 0, "disagree": 0, "too_close_to_tell": 1}}, "HSE06 against r²SCAN": {"on_each_member's_sign": {"agree": 0, "disagree": 0, "too_close_to_tell": 2}, "on_each_pair's_order": {"agree": 0, "disagree": 0, "too_close_to_tell": 1}, "mean_difference": -0.35, "mean_absolute_difference_as_percent_of_the_mean_size": null, "mean_absolute_difference_in_changes_between_members_as_percent_of_their_mean_size": null}, "DD-PBE0 against r²SCAN": {"on_each_member's_sign": {"agree": 0, "disagree": 0, "too_close_to_tell": 2}, "on_each_pair's_order": {"agree": 0, "disagree": 0, "too_close_to_tell": 1}, "mean_difference": -0.35, "mean_absolute_difference_as_percent_of_the_mean_size": null, "mean_absolute_difference_in_changes_between_members_as_percent_of_their_mean_size": null}, "HISS against r²SCAN": {"on_each_member's_sign": {"agree": 0, "disagree": 0, "too_close_to_tell": 2}, "on_each_pair's_order": {"agree": 0, "disagree": 0, "too_close_to_tell": 1}, "mean_difference": -1.2, "mean_absolute_difference_as_percent_of_the_mean_size": null, "mean_absolute_difference_in_changes_between_members_as_percent_of_their_mean_size": null}, "HSE06, relaxed against r²SCAN": {"on_each_member's_sign": {"agree": 0, "disagree": 0, "too_close_to_tell": 2}, "on_each_pair's_order": {"agree": 0, "disagree": 0, "too_close_to_tell": 1}, "mean_difference": -0.3, "mean_absolute_difference_as_percent_of_the_mean_size": null, "mean_absolute_difference_in_changes_between_members_as_percent_of_their_mean_size": null}}}, {"quantity": "the mean over sites of the barrier of the lowest hop found at charge +1 (from H on metal to a hydroxyl), in eV", "methods_and_checks": ["Plane-wave PAW DFT, in periodic amorphous cells of about 72 metal atoms that a learned potential quenched and r²SCAN relaxed. r²SCAN found the structures, and the hybrids are single points there. DD-PBE0 has 1/ε∞ of exact exchange, and HISS is a double range-separated hybrid. \"HSE06, relaxed\" is no single point, but has each structure converged again in HSE06. At each charge DFT relaxed starting structures about the site, and for a full shell that stayed there a learned potential proposed more. The lowest form at the site was taken, which needn't be the lowest in the cell. Where hops were searched, it then settled, step by step, into any lower minimum that it reaches with its electrons kept, either over less than 0.2 eV or, if that minimum is no hop away, by a way no higher than its lowest hop. Values are for the settled form unless they say otherwise. Only forms with the H on metal were searched, and a hydroxyl beside trapped electrons may lie lower. Further electrons count as the defect's if a metal within 4.2 Å of the H has a good share of them, so their trap may be a new bond beside it. Some starts at −1 moved metals or an O by 1 to 3 Å to make room for one, and how fast such a form arises is unknown. The learned potential followed up only the first round of those starts, and only where that gave a new or lower form. A hop moves an O or H by over 1.5 Å to another site, or changes what an H is bonded to. It keeps any trapped electrons at every minimum and saddle on its way, and in r²SCAN has a barrier back of at least 0.15 eV. Its barrier is r²SCAN's highest saddle over the start, with no zero-point energy or correction for images. Where it has several, those within 0.1 eV of that one were tested too, and some lower ones, as where its prefactor is large. Its rate adds the waiting time over any of them that lengthens the wait by a quarter or more in some method. An untested one may still be the slowest. A rate is along that one way, and counts no time in any minimum but the start. A hop's end may fall further. A single hop may be undone, so these aren't the activation energies of diffusion. A hop is a site's lowest of its sort in r²SCAN, even where the defect would sooner ionise. A site has no value where none of that sort was converged, and may have none where its search suggests a lower one, so those that have one needn't be typical. Nor has it one in a method in which the hop is shallow, with a filled level at its start or a counted saddle over the conduction edge or within 0.3 eV of it. Two sites of a cell that give the same values, as where they lead to one form, count once. The methods share their sites, so they can agree on a difference that is only the sites' scatter, and the margin is only about one standard error of a difference. Against the RPA at the same structures, 36 barriers of defects with H were on average 12% lower in r²SCAN, and 7 to 8% in HSE06 and DD-PBE0, while HISS's scattered by 12%. For 24 of bare vacancies, the root mean square difference was 5% in HSE06 and DD-PBE0, 10% in r²SCAN and 14% in HISS. Converged again in cells eight times as large, in r²SCAN at the lower cutoff, 61 barriers moved by 0.10 eV (root mean square; 12% of their mean), and most where the defect rearranges the film widely. Nine more had saddles whose filled level lay over r²SCAN's conduction edge or within 0.3 eV of it, and at least four of those ionised. Even with their electrons kept at the defect, the nine fell by 25% on average (17% in HSE06 at those structures), and two by over 75%. We found no measured barrier or rate that is known to be this defect's, so these values are unchecked. Models of films' anneals and transistors' drift that were built on like calculations have missed their tests against measurements."], "members": [{"member": "In:Ga:Zn = 2:1:3, cooled at 10 K/ps", "note": "Over 20 of 21 sites, with a standard error of about 0.07. In r²SCAN the defect would probably ionise first at 5 of them.", "r²SCAN": 1.22, "HSE06": 1.29, "DD-PBE0": 1.31, "HISS": 1.51, "HSE06, relaxed": 1.29}, {"member": "In:Ga:Zn = 5:1:3, cooled at 10 K/ps", "note": "Over 15 of 18 sites, with a standard error of about 0.07. In r²SCAN the defect would probably ionise first at 4 of them.", "r²SCAN": 1.25, "HSE06": 1.31, "DD-PBE0": 1.33, "HISS": 1.56, "HSE06, relaxed": 1.32}], "agreement": {"margin": 0.1, "all methods": {"on_each_member's_sign": {"agree": 2, "disagree": 0}, "on_each_pair's_order": {"agree": 0, "disagree": 0, "too_close_to_tell": 1}}, "HSE06 against r²SCAN": {"on_each_member's_sign": {"agree": 2, "disagree": 0}, "on_each_pair's_order": {"agree": 0, "disagree": 0, "too_close_to_tell": 1}, "mean_difference": 0.065, "mean_absolute_difference_as_percent_of_the_mean_size": 5.3, "mean_absolute_difference_in_changes_between_members_as_percent_of_their_mean_size": null}, "DD-PBE0 against r²SCAN": {"on_each_member's_sign": {"agree": 2, "disagree": 0}, "on_each_pair's_order": {"agree": 0, "disagree": 0, "too_close_to_tell": 1}, "mean_difference": 0.085, "mean_absolute_difference_as_percent_of_the_mean_size": 6.9, "mean_absolute_difference_in_changes_between_members_as_percent_of_their_mean_size": null}, "HISS against r²SCAN": {"on_each_member's_sign": {"agree": 2, "disagree": 0}, "on_each_pair's_order": {"agree": 0, "disagree": 0, "too_close_to_tell": 1}, "mean_difference": 0.3, "mean_absolute_difference_as_percent_of_the_mean_size": 24.3, "mean_absolute_difference_in_changes_between_members_as_percent_of_their_mean_size": null}, "HSE06, relaxed against r²SCAN": {"on_each_member's_sign": {"agree": 2, "disagree": 0}, "on_each_pair's_order": {"agree": 0, "disagree": 0, "too_close_to_tell": 1}, "mean_difference": 0.07, "mean_absolute_difference_as_percent_of_the_mean_size": 5.7, "mean_absolute_difference_in_changes_between_members_as_percent_of_their_mean_size": null}}}, {"quantity": "the mean over sites of log10 of the rate per second of the lowest hop found at charge +1 (from H on metal to a hydroxyl), at 400 °C", "methods_and_checks": ["Plane-wave PAW DFT, in periodic amorphous cells of about 72 metal atoms that a learned potential quenched and r²SCAN relaxed. r²SCAN found the structures, and the hybrids are single points there. DD-PBE0 has 1/ε∞ of exact exchange, and HISS is a double range-separated hybrid. \"HSE06, relaxed\" is no single point, but has each structure converged again in HSE06. At each charge DFT relaxed starting structures about the site, and for a full shell that stayed there a learned potential proposed more. The lowest form at the site was taken, which needn't be the lowest in the cell. Where hops were searched, it then settled, step by step, into any lower minimum that it reaches with its electrons kept, either over less than 0.2 eV or, if that minimum is no hop away, by a way no higher than its lowest hop. Values are for the settled form unless they say otherwise. Only forms with the H on metal were searched, and a hydroxyl beside trapped electrons may lie lower. Further electrons count as the defect's if a metal within 4.2 Å of the H has a good share of them, so their trap may be a new bond beside it. Some starts at −1 moved metals or an O by 1 to 3 Å to make room for one, and how fast such a form arises is unknown. The learned potential followed up only the first round of those starts, and only where that gave a new or lower form. A hop moves an O or H by over 1.5 Å to another site, or changes what an H is bonded to. It keeps any trapped electrons at every minimum and saddle on its way, and in r²SCAN has a barrier back of at least 0.15 eV. Its barrier is r²SCAN's highest saddle over the start, with no zero-point energy or correction for images. Where it has several, those within 0.1 eV of that one were tested too, and some lower ones, as where its prefactor is large. Its rate adds the waiting time over any of them that lengthens the wait by a quarter or more in some method. An untested one may still be the slowest. A rate is along that one way, and counts no time in any minimum but the start. A hop's end may fall further. A single hop may be undone, so these aren't the activation energies of diffusion. A hop is a site's lowest of its sort in r²SCAN, even where the defect would sooner ionise. A site has no value where none of that sort was converged, and may have none where its search suggests a lower one, so those that have one needn't be typical. Nor has it one in a method in which the hop is shallow, with a filled level at its start or a counted saddle over the conduction edge or within 0.3 eV of it. Rates are from harmonic transition-state theory with quantum modes and no thermal expansion, times Skodje and Truhlar's tunnelling factor for a parabolic barrier. A prefactor is one saddle's rate divided by exp(−barrier/kT), so it includes the zero-point energy, which the barrier leaves out. Every method's rate has r²SCAN's prefactor, in which any other mode within 15 cm⁻¹ of zero counts as 15. Two sites of a cell that give the same values, as where they lead to one form, count once. The methods share their sites, so they can agree on a difference that is only the sites' scatter, and the margin is only about one standard error of a difference. Against the RPA at the same structures, 36 barriers of defects with H were on average 12% lower in r²SCAN, and 7 to 8% in HSE06 and DD-PBE0, while HISS's scattered by 12%. For 24 of bare vacancies, the root mean square difference was 5% in HSE06 and DD-PBE0, 10% in r²SCAN and 14% in HISS. Converged again in cells eight times as large, in r²SCAN at the lower cutoff, 61 barriers moved by 0.10 eV (root mean square; 12% of their mean), and most where the defect rearranges the film widely. Nine more had saddles whose filled level lay over r²SCAN's conduction edge or within 0.3 eV of it, and at least four of those ionised. Even with their electrons kept at the defect, the nine fell by 25% on average (17% in HSE06 at those structures), and two by over 75%. We found no measured barrier or rate that is known to be this defect's, so these values are unchecked. Models of films' anneals and transistors' drift that were built on like calculations have missed their tests against measurements."], "members": [{"member": "In:Ga:Zn = 2:1:3, cooled at 10 K/ps", "note": "Over 19 of 21 sites, with a standard error of about 0.56. In r²SCAN the defect would probably ionise first at 5 of them.", "r²SCAN": 4.5, "HSE06": 3.9, "DD-PBE0": 3.7, "HISS": 2.2, "HSE06, relaxed": 3.9}, {"member": "In:Ga:Zn = 5:1:3, cooled at 10 K/ps", "note": "Over 15 of 18 sites, with a standard error of about 0.55. In r²SCAN the defect would probably ionise first at 4 of them.", "r²SCAN": 4.6, "HSE06": 4.1, "DD-PBE0": 4.0, "HISS": 2.3, "HSE06, relaxed": 4.1}], "agreement": {"margin": 0.79, "all methods": {"on_each_member's_sign": {"agree": 2, "disagree": 0}, "on_each_pair's_order": {"agree": 0, "disagree": 0, "too_close_to_tell": 1}}, "HSE06 against r²SCAN": {"on_each_member's_sign": {"agree": 2, "disagree": 0}, "on_each_pair's_order": {"agree": 0, "disagree": 0, "too_close_to_tell": 1}, "mean_difference": -0.55, "mean_absolute_difference_as_percent_of_the_mean_size": 12.1, "mean_absolute_difference_in_changes_between_members_as_percent_of_their_mean_size": null}, "DD-PBE0 against r²SCAN": {"on_each_member's_sign": {"agree": 2, "disagree": 0}, "on_each_pair's_order": {"agree": 0, "disagree": 0, "too_close_to_tell": 1}, "mean_difference": -0.7, "mean_absolute_difference_as_percent_of_the_mean_size": 15.4, "mean_absolute_difference_in_changes_between_members_as_percent_of_their_mean_size": null}, "HISS against r²SCAN": {"on_each_member's_sign": {"agree": 2, "disagree": 0}, "on_each_pair's_order": {"agree": 0, "disagree": 0, "too_close_to_tell": 1}, "mean_difference": -2.3, "mean_absolute_difference_as_percent_of_the_mean_size": 50.5, "mean_absolute_difference_in_changes_between_members_as_percent_of_their_mean_size": null}, "HSE06, relaxed against r²SCAN": {"on_each_member's_sign": {"agree": 2, "disagree": 0}, "on_each_pair's_order": {"agree": 0, "disagree": 0, "too_close_to_tell": 1}, "mean_difference": -0.55, "mean_absolute_difference_as_percent_of_the_mean_size": 12.1, "mean_absolute_difference_in_changes_between_members_as_percent_of_their_mean_size": null}}}]}